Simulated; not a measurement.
{"subject": "Diffusion of one Ni adatom at a close-packed step of Rh(100)", "series": ["Adatoms at a close-packed step of Rh(100), in which the adatom changes", "Ni adatoms at a close-packed step of metals' fcc (100) faces, in which the substrate's metal changes"], "substrate": "The cell has Rh₈₀ and one adatom, in 10.69 × 12.25 Å at 84°, and is 23.4 Å high. It was cut from the fcc crystal (a = 3.780 Å in PBEsol), with close-packed rows along x, and its lowest 40 atoms are held. The slab is the vicinal (9 1 1) face, whose straight steps have no kinks and lie only four or five rows apart. The clean slab was relaxed in each semilocal method, also from one random shake, which found nothing lower by over 0.02 eV. No other reconstruction was tried, whatever the real face does.", "method": {"PBEsol": "Plane-wave PAW in the DFT code, with a cutoff of 420 eV (the middle of a smooth one), 3 × 3 k-points centred on Γ, Gaussian smearing of 0.15 eV extrapolated to zero, and a dipole correction. Spin is collinear, with a free moment. Each site and saddle is converged to 0.03 eV/Å on DFT's own forces, and each saddle's DFT curvature along its path is negative or nearly zero, unless a doubt says otherwise. Forces had an SCF tolerance of 1e-6 eV an atom, which is looser than the default. Each energy had the default, and the program's search for lower electronic states. In a magnetic slab that search keeps the order of the slab's moments.", "r²SCAN+rVV10": "Converged in the same way at its own lattice constant (+0.2%), with a cutoff of 510 eV. PBEsol's points didn't give its barriers, so it had a search of its own, from those paths.", "RPBE": "Converged in the same way at its own lattice constant (+1.9%), with a cutoff of 420 eV. Its points began at PBEsol's, and it had no search of its own for other sites or paths.", "search": "The learned potential PET-OMat-S v1.0.0 and then PET-OMAD-S v1.0.0, corrected to this case's 34 PBEsol points, proposed the structures. From 23 unlike places it found 4 sites and traced 6 paths between sites, and 1 exchange with one surface atom, of which DFT followed the lowest if it came within about 0.6 eV of the hops. Every energy here is DFT's, but which sites a saddle joins, and the stability of each point in other directions, rest on that corrected potential.", "left_out": "The energies have no zero-point or thermal part, and no spin–orbit coupling. The cell is neutral, and the surface has no defects but those named."}, "known_errors": ["Against 5 measured barriers along steps, r²SCAN+rVV10's median error is 35% (0.27 eV), and against 10 measured Ehrlich–Schwoebel barriers it is 0.15 eV (120% of their mean size), with 0.68 eV the worst. PBEsol's are 39% and 136%, and RPBE's 30% and 98%. Always guessing the median measured value would err by 18% and 0.05 eV (44%), so both miss our marks. It was noticed afterwards that one measured descent probably counts from a trap at the step's brink. Counted so, r²SCAN+rVV10's median error falls to 0.10 eV (85%), which still misses. Real steps have kinks, at which descent can be easier. On flat faces, mostly of metals, r²SCAN+rVV10's barriers have a median error of 26% against 87 measurements, which misses our mark of 20%.", "Against 26 measured adsorption energies of metal atoms, nearly all on metals, r²SCAN+rVV10's median error is 26% (0.53 eV; always guessing the measured median gives 15%), and it binds too strongly in 21. That misses our mark of 10%.", "A harder search from other starts, begun on another potential, was made for 7 random cases of this sort (1 slower one had not ended, and may do worse). It changed none of 27 barriers by over 0.03 eV, and 1 more had a value in only one of the searches. Rearranged structures are only met by chance, and it met one over 0.1 eV below the usual search's lowest in none of those cases.", "In 4 random cases at steps, one more layer with a finer k-mesh and more vacuum changed barriers by a mean of 0.02 eV (4% of their mean size) and at most 0.05 eV, and adsorption energies by a mean of 0.01 eV (1% or less of their mean size) and at most 0.01 eV. It changed one case's Ehrlich–Schwoebel barriers by more, from +0.09 to -0.06 eV by a hop, and from -0.07 to -0.16 by exchange. Wider terraces weren't tried. "], "meanings": "An adsorption energy is from the clean slab and the free atom, and is negative where the atom binds. The terrace's hop runs along the step, between the first and second rows behind the edge's own. A barrier for descending counts from the lowest site at the brink, or from the terrace's if the brink has none. An Ehrlich–Schwoebel barrier is the descent's saddle less that of the terrace's hop. In an exchange the adatom takes the place of an atom of the edge, and pushes it out to the step's foot. Exchange on the terrace and along the foot isn't covered, though on some (100) faces it is the terrace's easier move.", "doubts": ["Some of these results are doubtful; see the notes after them."], "energies_eV": {"barrier for hopping on the terrace": {"PBEsol": 0.872, "r²SCAN+rVV10": 0.865, "RPBE": 0.748}, "barrier for hopping along the step's foot": {"PBEsol": 0.707, "r²SCAN+rVV10": 0.675, "RPBE": 0.595}, "barrier for descending by a hop": {"PBEsol": 1.163, "r²SCAN+rVV10": 1.179, "RPBE": 0.955}, "Ehrlich–Schwoebel barrier, by a hop": {"PBEsol": 0.338, "r²SCAN+rVV10": 0.405, "RPBE": 0.258}, "barrier for descending by exchange": {"PBEsol": 1.139, "r²SCAN+rVV10": 1.105, "RPBE": 1.022}, "Ehrlich–Schwoebel barrier, by exchange": {"PBEsol": 0.315, "r²SCAN+rVV10": 0.332, "RPBE": 0.325}, "energy at the step's foot, from the terrace": {"PBEsol": -0.427, "r²SCAN+rVV10": -0.389, "RPBE": -0.312}, "adsorption energy at the step's foot": {"PBEsol": -5.332, "r²SCAN+rVV10": -4.81, "RPBE": -4.045}}, "agreement_between_methods": ["The barrier for hopping along the step's foot spans 0.112 eV among these 3 methods, or 17% of their mean size.", "The adsorption energy at the step's foot spans 1.287 eV among these 3 methods, or 27% of their mean size.", "Of descent by a hop and descent by exchange, descent by a hop is lower in RPBE, while descent by exchange is lower in PBEsol and r²SCAN+rVV10.", "They agree on the sign of each energy that more than one of them gives."], "rates_per_second": {"about": "At 25, 100, 250 and 400 °C, for crossing one copy of that saddle from the site that its barrier counts from, by transition-state theory with no tunnelling or recrossing. Every method takes PBEsol's prefactors, which treat the adatom alone, on a held slab, as a quantum harmonic oscillator. The prefactors haven't been checked against measurements, and an error of 0.1 eV in a barrier changes a rate 49-fold at 25 °C and 5.6-fold at 400 °C.", "hopping on the terrace": {"prefactor": "3.4e12, 3.4e12, 3.4e12, 3.4e12 (from vibrations of 4.2, 4.3 and 6.1 THz at the site, and 4.8 and 6.7 THz across the saddle)", "PBEsol": "6.2e-3, 5.7e0, 1.4e4, 1.0e6", "r²SCAN+rVV10": "8.2e-3, 7.1e0, 1.6e4, 1.1e6", "RPBE": "7.8e-1, 2.7e2, 2.1e5, 8.6e6", "fastest_over_slowest": "1.2e2, 47, 16, 8.5"}, "hopping along the step's foot": {"prefactor": "6.8e12, 6.7e12, 6.7e12, 6.7e12 (from vibrations of 4.5, 4.6 and 6.3 THz at the site, and 2.9 and 6.8 THz across the saddle)", "PBEsol": "7.6e0, 1.9e3, 1.0e6, 3.4e7", "r²SCAN+rVV10": "2.7e1, 5.2e3, 2.1e6, 5.9e7", "RPBE": "6.0e2, 6.2e4, 1.2e7, 2.3e8", "fastest_over_slowest": "78, 33, 12, 6.9"}, "descending by a hop": {"prefactor": "3.8e12, 3.8e12, 3.8e12, 3.8e12 (from vibrations of 4.1, 4.3 and 6.2 THz at the site, and 4.3 and 6.7 THz across the saddle)", "PBEsol": "8.3e-8, 7.4e-4, 2.4e1, 7.4e3", "r²SCAN+rVV10": "4.5e-8, 4.5e-4, 1.7e1, 5.6e3", "RPBE": "2.7e-4, 4.8e-1, 2.4e3, 2.7e5", "fastest_over_slowest": "6.1e3, 1.1e3, 1.4e2, 48"}, "descending by exchange": {"prefactor": "3.4e12, 3.4e12, 3.4e12, 3.4e12 (assumed to be that for hopping on the terrace, so these rates may be tenfold off or more)", "PBEsol": "1.9e-7, 1.4e-3, 3.6e1, 1.0e4", "r²SCAN+rVV10": "7.2e-7, 4.1e-3, 7.7e1, 1.8e4", "RPBE": "1.8e-5, 5.4e-2, 4.9e2, 7.6e4", "fastest_over_slowest": "95, 38, 13, 7.5"}}, "sites_and_saddles_in_PBEsol": {"terrace site": {"nearest_neighbours_A": "2 Rh at 2.43, 2 Rh at 2.44", "distance_beyond_the_edge's_row_A": -3.94, "height_over_the_edge's_row_A": 1.6, "most_displaced_atom_of_the_slab": "Rh, by 0.04 Å", "adatom's_Bader_charge_e": 0.15, "adatom's_Hirshfeld_moment_muB": 0.62, "cell's_moment_muB": 1.22, "change_in_the_work_function_eV": -0.16, "atoms_around_the_adatom_A": "Ni 0.00 0.00 0.00; Rh -1.35 1.54 -1.30; Rh 1.36 1.54 -1.30; Rh -1.35 -1.12 -1.69; Rh 1.35 -1.12 -1.69; Rh 0.00 0.47 -3.31"}, "saddle on the terrace": {"energy_over_the_terrace_site_eV": 0.872, "nearest_neighbours_A": "1 Rh at 2.27, 1 Rh at 2.28", "distance_beyond_the_edge's_row_A": -3.96, "height_over_the_edge's_row_A": 1.82, "most_displaced_atom_of_the_slab": "Rh, by 0.10 Å", "adatom's_Bader_charge_e": 0.16, "adatom's_Hirshfeld_moment_muB": 0.68, "cell's_moment_muB": 1.53, "change_in_the_work_function_eV": -0.24, "adatom's_rough_share_of_the_motion_along_the_path": 0.97, "atoms_around_the_adatom_A": "Ni 0.00 0.00 0.00; Rh 0.00 -1.15 -1.96; Rh 0.00 1.68 -1.53; Rh -2.67 -1.06 -1.92; Rh 2.67 -1.06 -1.92; Rh 2.67 1.59 -1.53; Rh -2.67 1.59 -1.53; Rh 1.33 0.52 -3.52; Rh -1.33 0.52 -3.52"}, "site at the brink": {"energy_over_the_terrace_site_eV": 0.047, "nearest_neighbours_A": "1 Rh at 2.42, 1 Rh at 2.43, 2 Rh at 2.45", "distance_beyond_the_edge's_row_A": -1.3, "height_over_the_edge's_row_A": 1.57, "most_displaced_atom_of_the_slab": "Rh, by 0.04 Å", "adatom's_Bader_charge_e": 0.13, "adatom's_Hirshfeld_moment_muB": 0.44, "cell's_moment_muB": 0.78, "change_in_the_work_function_eV": -0.15, "atoms_around_the_adatom_A": "Ni 0.00 0.00 0.00; Rh -1.35 -1.09 -1.69; Rh 1.36 -1.09 -1.69; Rh -1.35 1.54 -1.34; Rh 1.36 1.54 -1.34; Rh 0.00 0.51 -3.32"}, "saddle of the descent by a hop": {"energy_over_the_terrace_site_eV": 1.21, "nearest_neighbours_A": "2 Rh at 2.29", "distance_beyond_the_edge's_row_A": 0.86, "height_over_the_edge's_row_A": 1.64, "most_displaced_atom_of_the_slab": "Rh, by 0.07 Å", "adatom's_Bader_charge_e": 0.14, "adatom's_Hirshfeld_moment_muB": 0.68, "cell's_moment_muB": 1.1, "change_in_the_work_function_eV": -0.28, "adatom's_rough_share_of_the_motion_along_the_path": 0.97, "atoms_around_the_adatom_A": "Ni 0.00 0.00 0.00; Rh 1.39 -0.57 -1.73; Rh -1.39 -0.57 -1.73; Rh 0.00 1.07 -3.19; Rh 0.00 -1.62 -3.71; Rh 1.35 -3.19 -2.11; Rh -1.35 -3.19 -2.11"}, "saddle of the descent by exchange": {"energy_over_the_terrace_site_eV": 1.186, "nearest_neighbours_A": "1 Rh at 2.24, 1 Rh at 2.26, 1 Rh at 2.34, 1 Rh at 2.55, 1 Rh at 2.60", "distance_beyond_the_edge's_row_A": -0.96, "height_over_the_edge's_row_A": 0.83, "most_displaced_atom_of_the_slab": "Rh, by 0.97 Å, with its neighbours 1 Ni at 2.24, 1 Rh at 2.45, 1 Rh at 2.55, 1 Rh at 2.59 Å", "adatom's_Bader_charge_e": 0.1, "adatom's_Hirshfeld_moment_muB": 0.0, "change_in_the_work_function_eV": -0.01, "adatom's_rough_share_of_the_motion_along_the_path": 0.43, "atoms_around_the_adatom_A": "Ni 0.00 0.00 0.00; Rh -1.12 1.92 -0.26; Rh -1.01 -1.78 -0.98; Rh 1.94 1.14 -0.64; Rh 1.78 -1.54 -0.99; Rh 0.43 0.05 -2.56; Rh -2.21 0.06 -2.58; Rh 0.44 2.72 -2.12; Rh -3.55 1.14 -0.67; Rh 0.43 -2.60 -3.02; Rh -3.59 -1.53 -1.04; Rh 3.11 0.06 -2.64"}, "site at the step's foot": {"energy_over_the_terrace_site_eV": -0.427, "nearest_neighbours_A": "2 Rh at 2.42, 2 Rh at 2.50, 1 Rh at 2.61", "distance_beyond_the_edge's_row_A": 2.65, "height_over_the_edge's_row_A": -0.19, "most_displaced_atom_of_the_slab": "Rh, by 0.05 Å", "adatom's_Bader_charge_e": 0.16, "adatom's_Hirshfeld_moment_muB": 0.34, "cell's_moment_muB": 0.65, "change_in_the_work_function_eV": -0.06, "atoms_around_the_adatom_A": "Ni 0.00 0.00 0.00; Rh 1.37 -1.00 -1.72; Rh -1.37 -1.00 -1.72; Rh 1.34 1.62 -1.35; Rh -1.34 1.62 -1.35; Rh 0.00 -2.60 -0.22; Rh 0.00 0.60 -3.39; Rh 2.68 -2.65 -0.21; Rh -2.68 -2.65 -0.21"}, "saddle along the step's foot": {"energy_over_the_terrace_site_eV": 0.28, "nearest_neighbours_A": "1 Rh at 2.28, 2 Rh at 2.59, 1 Rh at 2.60", "distance_beyond_the_edge's_row_A": 2.3, "height_over_the_edge's_row_A": 0.21, "most_displaced_atom_of_the_slab": "Rh, by 0.17 Å", "adatom's_Bader_charge_e": 0.17, "adatom's_Hirshfeld_moment_muB": 0.5, "cell's_moment_muB": 0.91, "change_in_the_work_function_eV": -0.09, "adatom's_rough_share_of_the_motion_along_the_path": 0.98, "atoms_around_the_adatom_A": "Ni 0.00 0.00 0.00; Rh -0.01 -0.63 -2.20; Rh 1.31 -2.17 -0.54; Rh -0.01 1.99 -1.67; Rh -1.32 -2.17 -0.54; Rh 2.68 -0.57 -2.03; Rh -2.70 -0.58 -2.03; Rh 2.66 2.03 -1.70; Rh -2.68 2.03 -1.70; Rh 1.33 1.01 -3.73; Rh -1.35 1.01 -3.73; Rh -0.01 -3.27 -2.52"}}, "clean_surface": {"work_function_eV": {"PBEsol": 5.1, "r²SCAN+rVV10": 5.05, "RPBE": 4.79}, "largest_Hirshfeld_moment_of_an_atom_muB": {"PBEsol": 0.0, "r²SCAN+rVV10": 0.63, "RPBE": 0.0}}, "free_atom": {"moment_muB": {"PBEsol": 2.0, "r²SCAN+rVV10": 2.0, "RPBE": 2.0}}, "notes_on_the_results": {"doubts": ["For the terrace site, saddle on the terrace, saddle of the descent by a hop, saddle of the descent by exchange, site at the step's foot, saddle along the step's foot and clean slab, the program warned in r²SCAN+rVV10 that it couldn't confirm the electronic state as the lowest.", "The clean slab is magnetic in r²SCAN+rVV10 (up to 0.63 μB on an atom), but not in PBEsol and RPBE. That magnetism may be an error of the functional, which its values then carry."]}, "run_times": ["r²SCAN+rVV10 relaxation of a bulk metal in the DFT code (1 atoms): 9 s on 8 vCPUs (AMD EPYC).", "r²SCAN+rVV10 relaxation of a clean slab (80 atoms): 2,379 s on 16 vCPUs (AMD EPYC).", "PBEsol relaxation of a bulk metal in the DFT code (1 atoms): 8 s on 8 vCPUs (AMD EPYC).", "PBEsol relaxation of a clean slab, 2 runs (80 atoms): 96 to 329 s each on 16 vCPUs (AMD EPYC).", "search for sites and paths on the learned potential PET-OMat-S v1.0.0 (81 atoms): 390 s on 8 vCPUs (AMD EPYC).", "PBEsol single points that steer the search in the DFT code, 7 runs (81 atoms): 15 to 21 s each on one H100.", "search for sites and paths on the learned potential PET-OMAD-S v1.0.0, corrected to the DFT points so far, 5 runs (81 atoms): 191 to 346 s each on 8 vCPUs (AMD EPYC, Intel Xeon).", "PBEsol points that settle a minimum, and its search for lower states, in the DFT code, 3 runs (81 atoms): 32 to 44 s each on one H100.", "PBEsol points that settle a saddle, and its search for lower states, in the DFT code, 4 runs (81 atoms): 40 to 45 s each on one H100.", "PBEsol single point of a clean slab, with the search for lower states, in the DFT code (80 atoms): 294 s on 16 vCPUs (AMD EPYC).", "PBEsol states of a free atom in the DFT code (1 atoms): 58 s on 8 vCPUs (AMD EPYC).", "PBEsol single points for the adatom's vibrations in the DFT code, 6 runs (81 atoms): 32 to 43 s each on one H100.", "r²SCAN+rVV10 single point of a clean slab, with the search for lower states, in the DFT code (80 atoms): 6,052 s on 16 vCPUs (Intel Xeon).", "r²SCAN+rVV10 states of a free atom in the DFT code (1 atoms): 150 s on 8 vCPUs (AMD EPYC).", "r²SCAN+rVV10 points that settle a minimum, and its search for lower states, in the DFT code, 3 runs (81 atoms): 78 to 175 s each on one H100.", "r²SCAN+rVV10 points that settle a saddle, and its search for lower states, in the DFT code, 5 runs (81 atoms): 113 to 1,364 s each on one H100.", "r²SCAN+rVV10 single points that steer the search in the DFT code (81 atoms): 59 s on one H100.", "RPBE relaxation of a bulk metal in the DFT code (1 atoms): 8 s on 8 vCPUs (AMD EPYC).", "RPBE relaxation of a clean slab, 2 runs (80 atoms): 199 to 441 s each on 16 vCPUs (AMD EPYC).", "RPBE single point of a clean slab, with the search for lower states, in the DFT code (80 atoms): 369 s on 16 vCPUs (AMD EPYC).", "RPBE states of a free atom in the DFT code (1 atoms): 18 s on 8 vCPUs (AMD EPYC).", "RPBE points that settle a minimum, and its search for lower states, in the DFT code, 3 runs (81 atoms): 37 to 41 s each on one H100.", "RPBE points that settle a saddle, and its search for lower states, in the DFT code, 4 runs (81 atoms): 42 to 50 s each on one H100."]}